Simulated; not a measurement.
{"material": "amorphous Si₆₀N₂₁H₁₉ at 2.172 g/cm³", "family": "covalent amorphous films", "design": {"base": "Si", "second": "H", "second_percent": 19, "third": "N", "third_percent": 21, "fourth": null, "fourth_percent": 0, "packing": 89}, "nominal_atomic_percent": {"H": 19.0, "N": 21.0, "Si": 60.0}, "method": "One cell of this glass, which learned potentials quenched from the melt and DFT then relaxed. One cell's values scatter about the glass's. Springs hindered gas molecules from forming while it was hot, and where there is Si they also hinder any O from bonding to C or H. The density is an input. So fast a quench leaves far more dangling bonds than a real film has, and the composition may really crystallise or unmix. VASP then calculated the cells in r²SCAN+rVV10 at one k-point, without spin. A cell counts as relaxed if no force is over 0.15 eV/Å. A learned potential proposes how the ions follow a strain or a field, and directions in which it slides are pinned. That can leave one cell's modulus a fifth too high. The moduli are Voigt's averages, an upper bound. Neighbours are counted within 0.4 Å of the sum of their covalent radii but not across four-membered rings, and their means are over the atoms other than hydrogen. The mean bond length averages each kind of bond's median, and leaves out bonds to hydrogen. The formation energy is from the elements' crystals and molecules, whose runs had their own cutoff and k-meshes, with no correction. The electrons' responses are plain r²SCAN's. The spectrum is of independent electrons on a finer mesh, with the empty bands raised by HSE06's shift. The index is at 633 nm, from ε∞ in a finite field, with that spectrum's dispersion. A defect's absorption can pull a cell's index below √ε∞.", "check_against_measurements": {"summary": "Against measurements on deposited films, at their measured densities, this method's mean error, and its root-mean-square error in a change, were: Young's modulus 15% high and 31% (9 cases, and 4 with no value); index 31% high and 76% (10 cases, and 7 with no value); dielectric constant κ 4% low and 23% (13 cases, and 1 with no value). Over amorphous materials of all sorts, they were 1% high and 2% for 50 bond lengths, and 1% high and 13% for 53 coordination numbers. The index did no better than predicting no change. No formation energy or thermal conductivity was compared.", "properties": {"Young's modulus": {"bar": "missed, with an error in a change of 31%, against a bar of 22% and 143% for predicting no change", "least_change_taken_as_resolved": "37%"}, "dielectric constant κ": {"bar": "missed, with an error in a change of 23%, against a bar of 15% and 40% for predicting no change", "least_change_taken_as_resolved": "27%"}, "mean bond length": {"bar": "missed, with an error in a change of 2.7% among films, against a bar of 2% and 22% for predicting no change", "least_change_taken_as_resolved": "4%"}, "mean coordination number": {"bar": "missed, with an error in a change of 13% (15% among films), against a bar of 10% and 69% for predicting no change", "least_change_taken_as_resolved": "17%"}}, "failed": {"refractive index": "an error in a change of 76%, against a bar of 3.5% and 18% for predicting no change"}}, "atoms_in_the_cell": {"H": 22, "N": 24, "Si": 69}, "density_g_per_cm3": 2.172, "youngs_modulus_gpa": 107.484, "mean_coordination": 3.677, "mean_bond_length_angstrom": 2.111, "formation_energy_ev_per_atom": -0.218, "pressure_gpa": -1.521, "static_dielectric_constant": 11.094, "refractive_index": 3.262, "bulk_modulus_gpa": 67.646, "shear_modulus_gpa": 43.509, "electronic_dielectric_constant": 8.696, "hse06_gap_between_levels_at_gamma_ev": 1.176, "failures": [], "structure_from_the_learned_potential": {"cubic_cell_side_angstrom": 12.063, "positions_angstrom": {"H": [[8.012, 7.95, 10.132], [1.891, 0.84, 10.653], [9.522, 6.994, 7.566], [3.701, 11.175, 3.262], [9.096, 1.463, 11.62], [10.2, 3.3, 0.341], [0.055, 4.572, 0.264], [10.796, 6.345, 0.895], [2.033, 2.491, 2.176], [1.014, 6.928, 6.78], [7.869, 2.751, 0.476], [8.887, 9.272, 9.194], [6.942, 0.221, 2.842], [6.054, 7.691, 11.403], [10.864, 0.927, 7.273], [8.841, 6.136, 11.592], [1.033, 10.082, 3.642], [7.878, 3.121, 5.246], [0.912, 11.517, 9.24], [11.625, 8.877, 0.359], [8.947, 7.84, 1.205], [8.887, 10.851, 2.291]], "N": [[0.311, 7.266, 3.913], [7.856, 8.689, 3.37], [9.945, 1.248, 4.763], [1.312, 6.09, 6.292], [8.277, 11.018, 4.85], [10.579, 9.519, 3.658], [1.211, 10.858, 0.769], [9.55, 9.482, 8.456], [11.839, 11.391, 5.487], [0.755, 4.289, 0.943], [11.012, 8.692, 6.2], [9.335, 1.403, 1.992], [11.679, 2.612, 3.002], [9.639, 6.989, 4.592], [11.509, 11.973, 2.712], [0.38, 2.269, 5.711], [5.841, 9.543, 4.816], [11.299, 4.782, 4.779], [5.752, 10.141, 1.97], [7.563, 11.766, 0.39], [0.299, 1.48, 0.51], [1.616, 4.439, 4.129], [10.505, 11.558, 0.079], [8.103, 8.603, 6.181]], "Si": [[2.032, 5.428, 1.285], [2.292, 11.237, 8.741], [6.201, 4.525, 1.847], [6.438, 3.857, 11.519], [5.889, 1.662, 5.023], [4.433, 0.006, 6.058], [0.523, 1.419, 10.82], [11.295, 0.945, 5.87], [0.987, 9.081, 0.733], [6.238, 6.027, 5.076], [4.0, 10.165, 2.173], [2.93, 11.308, 0.487], [0.668, 5.788, 4.762], [11.942, 10.109, 6.697], [8.932, 10.06, 3.521], [6.14, 11.221, 7.519], [11.757, 6.343, 9.316], [10.743, 12.04, 10.394], [0.385, 3.199, 9.306], [9.315, 6.445, 0.898], [1.853, 9.249, 7.57], [6.112, 2.615, 7.342], [4.186, 9.679, 5.36], [5.867, 6.09, 8.701], [9.692, 5.272, 4.499], [7.944, 4.513, 5.78], [6.176, 9.036, 3.209], [4.699, 4.754, 10.199], [4.86, 2.752, 2.929], [2.351, 8.362, 10.982], [5.829, 10.25, 9.667], [0.21, 3.397, 4.4], [11.059, 10.243, 8.888], [3.572, 8.203, 3.386], [10.582, 4.506, 9.874], [8.747, 1.143, 9.633], [6.983, 12.061, 10.8], [5.411, 1.748, 11.089], [11.941, 11.926, 1.027], [10.57, 1.301, 3.149], [3.122, 4.458, 3.161], [4.002, 8.513, 7.317], [2.404, 5.045, 7.165], [9.115, 0.387, 0.601], [1.401, 2.749, 7.106], [3.05, 1.138, 7.676], [8.327, 0.647, 5.25], [10.961, 8.09, 4.554], [7.406, 4.456, 8.02], [6.326, 11.751, 1.606], [8.398, 3.554, 9.936], [3.582, 10.356, 10.484], [9.545, 8.401, 7.115], [11.803, 10.75, 3.862], [4.439, 1.091, 1.098], [9.094, 2.993, 1.299], [4.883, 6.112, 3.177], [7.18, 10.025, 5.844], [2.943, 6.024, 11.203], [8.016, 7.605, 4.762], [0.684, 2.724, 1.622], [1.425, 7.542, 2.518], [4.455, 2.531, 9.059], [0.564, 8.52, 9.423], [8.497, 4.878, 2.442], [6.525, 7.99, 10.019], [7.725, 0.904, 7.527], [1.67, 5.169, 9.431], [4.534, 6.296, 6.812]]}}, "structure_relaxed_by_dft": {"cubic_cell_side_angstrom": 12.063, "positions_angstrom": {"H": [[8.037, 7.922, 10.181], [1.921, 0.851, 10.667], [9.524, 6.942, 7.544], [3.552, 11.157, 3.311], [9.152, 1.501, 11.627], [10.199, 3.341, 0.305], [0.03, 4.576, 0.235], [10.825, 6.405, 1.073], [2.047, 2.525, 2.148], [1.147, 6.982, 6.719], [7.865, 2.75, 0.49], [8.827, 9.306, 9.148], [6.961, 0.372, 2.832], [6.026, 7.667, 11.389], [10.836, 0.92, 7.281], [8.978, 6.077, 11.615], [1.04, 10.068, 3.638], [7.837, 3.118, 5.219], [0.929, 11.473, 9.294], [11.613, 8.901, 0.375], [8.885, 7.833, 1.183], [8.857, 10.881, 2.308]], "N": [[0.318, 7.275, 3.905], [7.822, 8.709, 3.378], [9.934, 1.225, 4.745], [1.353, 6.094, 6.268], [8.259, 11.008, 4.868], [10.569, 9.525, 3.658], [1.224, 10.863, 0.742], [9.529, 9.468, 8.432], [11.819, 11.379, 5.485], [0.738, 4.299, 0.915], [10.989, 8.681, 6.19], [9.353, 1.423, 1.965], [11.686, 2.602, 2.988], [9.622, 6.99, 4.552], [11.509, 11.965, 2.691], [0.355, 2.265, 5.701], [5.84, 9.541, 4.887], [11.299, 4.79, 4.758], [5.727, 10.264, 2.045], [7.549, 11.825, 0.393], [0.301, 1.485, 0.495], [1.603, 4.434, 4.106], [10.509, 11.564, 0.052], [8.098, 8.576, 6.181]], "Si": [[2.015, 5.443, 1.25], [2.286, 11.2, 8.735], [6.203, 4.485, 1.845], [6.439, 3.842, 11.506], [5.874, 1.644, 5.042], [4.425, 12.016, 6.096], [0.546, 1.422, 10.804], [11.275, 0.933, 5.87], [0.99, 9.082, 0.712], [6.256, 5.996, 5.083], [3.965, 10.195, 2.22], [2.949, 11.289, 0.467], [0.671, 5.789, 4.754], [11.945, 10.082, 6.683], [8.928, 10.07, 3.53], [6.158, 11.234, 7.563], [11.765, 6.353, 9.279], [10.766, 12.03, 10.372], [0.401, 3.199, 9.293], [9.34, 6.445, 0.945], [1.87, 9.249, 7.512], [6.101, 2.615, 7.366], [4.19, 9.574, 5.487], [5.899, 6.109, 8.68], [9.681, 5.267, 4.518], [7.951, 4.49, 5.803], [6.188, 9.2, 3.273], [4.711, 4.776, 10.177], [4.828, 2.729, 2.928], [2.337, 8.35, 10.948], [5.85, 10.236, 9.689], [0.196, 3.395, 4.388], [11.039, 10.221, 8.888], [3.615, 8.186, 3.425], [10.591, 4.53, 9.792], [8.757, 1.147, 9.647], [6.987, 12.052, 10.781], [5.428, 1.735, 11.045], [11.945, 11.924, 1.005], [10.569, 1.296, 3.134], [3.087, 4.436, 3.128], [4.043, 8.457, 7.495], [2.433, 5.03, 7.153], [9.129, 0.403, 0.579], [1.396, 2.733, 7.089], [3.027, 1.113, 7.675], [8.302, 0.653, 5.249], [10.947, 8.086, 4.544], [7.41, 4.452, 8.038], [6.332, 11.849, 1.624], [8.408, 3.561, 9.943], [3.594, 10.32, 10.462], [9.535, 8.357, 7.113], [11.807, 10.751, 3.85], [4.408, 1.112, 1.052], [9.106, 3.008, 1.272], [4.87, 6.018, 3.21], [7.202, 10.019, 5.901], [2.941, 6.024, 11.18], [7.997, 7.596, 4.75], [0.682, 2.735, 1.602], [1.432, 7.564, 2.519], [4.415, 2.532, 9.064], [0.56, 8.53, 9.374], [8.499, 4.855, 2.461], [6.551, 7.976, 10.019], [7.735, 0.928, 7.541], [1.656, 5.149, 9.423], [4.549, 6.268, 6.801]]}}, "run_times": ["melt and quenches on learned NEPs in LAMMPS, and an anneal on PET-MAD-S 1.6, 6 runs (115 atoms): 4,124 to 5,783 s each on 4 vCPUs (AMD EPYC).", "r²SCAN+rVV10 relaxation in VASP, 6 runs (115 atoms): 536 to 1,164 s each on 16 vCPUs (AMD EPYC, Intel Xeon).", "r²SCAN response to a field in VASP, 4 runs (115 atoms): 1,492 to 3,026 s each on 16 vCPUs (AMD EPYC, Intel Xeon).", "r²SCAN+rVV10 force constants in VASP, 4 runs (115 atoms): 980 to 1,071 s each on 16 vCPUs (AMD EPYC).", "r²SCAN+rVV10 elastic constants in VASP, 6 runs (115 atoms): 889 to 2,043 s each on 16 vCPUs (AMD EPYC, Intel Xeon).", "HSE06 levels in VASP, 4 runs (115 atoms): 104 to 153 s each on 16 vCPUs (AMD EPYC, Intel Xeon).", "r²SCAN optical spectrum in VASP, 4 runs (115 atoms): 429 to 644 s each on 16 vCPUs (AMD EPYC, Intel Xeon).", "r²SCAN response to a field in VASP (again, by damped steps, as the Born charges had missed their sum rule) (115 atoms): 5,014 s on 16 vCPUs (AMD EPYC)."]}